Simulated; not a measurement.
{"formula": "Sr6Ag5Ga", "space_group": "Immm", "property": "electric field gradients and quadrupole couplings", "method": {"name": "r²SCAN", "program": "dft", "known_error": "In our tests on 74 crystals, 83 quadrupole couplings of various elements lay typically 10% from the measured ones, and within 25% four times in five, though small ones can be far off."}, "notes": ["The gradients are for atoms at rest. Vzz is the tensor's principal value of largest size. A coupling is the size of eQVzz/h, for the isotope's tabulated quadrupole moment Q (Stone, IAEA, INDC(NDS)-0833, 2021). A site's number counts its element's sites in the structure's order."], "caution": "Some of these results are doubtful; see the notes after them.", "structure": {"cell": {"a": 5.498, "b": 7.794, "c": 16.547}, "sites": [["Sr", "4g", 0, 0.2542, 0], ["Sr", "8l", 0, 0.2477, 0.3352], ["Ag", "2b", 0, 0.5, 0.5], ["Ag", "4i", 0, 0, 0.1668], ["Ag", "4j", 0.5, 0, 0.3332], ["Ga", "2c", 0.5, 0.5, 0]], "relaxed_in": "r²SCAN", "starting_structure": "a calculated one from the Alexandria database"}, "values": {"sites": {"Sr1": {"Vzz_1e21_V_per_m2": -1.57, "asymmetry": 0.85, "isotope": "87Sr", "quadrupole_coupling_size_MHz": 11.6, "highest_NQR_line_MHz": 1.81}, "Sr2": {"Vzz_1e21_V_per_m2": -1.7, "asymmetry": 0.13, "isotope": "87Sr", "quadrupole_coupling_size_MHz": 12.5, "highest_NQR_line_MHz": 2.08}, "Ag1": {"Vzz_1e21_V_per_m2": -3.22, "asymmetry": 0.18}, "Ag2": {"Vzz_1e21_V_per_m2": null}, "Ag3": {"Vzz_1e21_V_per_m2": null}, "Ga": {"Vzz_1e21_V_per_m2": 1.49, "asymmetry": 0.06, "Vzz_axis": "along b", "isotope": "69Ga", "quadrupole_coupling_size_MHz": 6.18, "highest_NQR_line_MHz": 3.09}}}, "ground_state": {"method": "r²SCAN", "program": "dft", "energy_above_hull_meV_per_atom": 65, "magnetic_order": "none"}, "notes_on_the_results": {"notes": ["In 10²¹ V/m², Vzz comes out as +1.17 (asymmetry 0.57) at Ag2 and +0.87 (asymmetry 0.55) at Ag3. That isn't given as a value, since it changes much with the k-points.", "At Ga, a coarser mesh of k-points changes the gradient by 11%.", "By Löwdin's projections, Ga's p orbital along the axis of Vzz holds 0.78 electrons, and the two across it 0.82 each on average. These counts move charge from anions to cations, so they compare only between sites with like neighbours, and to about 0.03 electron. In our tests an imbalance of under 0.2 electron followed the gradient poorly.", "At Sr1, Sr2 and Ag1, a coarser mesh of k-points may change the gradient by up to a quarter, or by 0.04 × 10²¹ V/m² where it is small.", "Where the asymmetry is near 1, Vzz's sign and axis say little."]}, "run_times": {"this_property": ["r²SCAN single point with electric field gradients, 2 runs (12 atoms): 10 s (243 k-points) and 18 s (540 k-points) on 16 vCPUs (AMD EPYC).", "r²SCAN single point (12 atoms, 243 k-points): 18 s on 16 vCPUs (Intel Xeon).", "Together these used 12 vCPU-minutes."]}}